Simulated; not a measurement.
{"material": "amorphous Si₉₅K₅ oxide", "family": "silicate glasses and oxynitrides", "design": {"base": "Si", "second": "K", "second_percent": 5, "third": null, "third_percent": 0, "fourth": null, "fourth_percent": 0, "nitrogen": 0}, "nominal_atomic_percent": {"K": 1.71, "O": 65.81, "Si": 32.48}, "method": "One cell of this glass, which learned potentials quenched from the melt and DFT then relaxed. One cell's values scatter about the glass's. Springs kept the hot anions from pairing. So fast a quench leaves more disorder than a real glass has, and the composition may really crystallise or unmix. VASP then calculated the cells in r²SCAN+rVV10 at one k-point, without spin. A cell counts as relaxed if no force is over 0.15 eV/Å. A learned potential proposes how the ions follow a strain or a field, and directions in which it slides are pinned. That can leave one cell's modulus a fifth too high. The moduli are Voigt's averages, an upper bound. Neighbours are counted within 1.32 times the cation's usual distance to its three nearest anions, and their means are over the cations. The mean bond length averages each kind of bond's median. The formation energy is from the elements' crystals and molecules, whose runs had their own cutoff and k-meshes, with no correction. The electrons' responses are plain r²SCAN's. The spectrum is of independent electrons on a finer mesh, with the empty bands raised by HSE06's shift. Tauc's line is fitted where α is 30,000 to 200,000 per cm, and no gap is given where it ends well below the cells' lowest transitions. The index is at 633 nm, from ε∞ in a finite field, with that spectrum's dispersion.", "check_against_measurements": {"summary": "Against measurements on dense films and bulk glasses of oxides and oxynitrides, this method's mean error, and its root-mean-square error in a change, were: density 1% low and 5% (45 cases); Young's modulus 18% low and 21% (29 cases); index 1% high and 3% (34 cases); dielectric constant κ 3% low and 37% (76 cases); Tauc gap 13% low and 23% (31 cases, and 1 with no value). Over amorphous materials of all sorts, they were 1% high and 2% for 50 bond lengths, and 1% high and 13% for 53 coordination numbers. No formation energy or thermal conductivity was compared.", "properties": {"density": {"bar": "met", "least_change_taken_as_resolved": "12%"}, "Young's modulus": {"bar": "missed, with an error in a change of 21% (23% among films), against a bar of 11% and 64% for predicting no change", "least_change_taken_as_resolved": "26%"}, "refractive index": {"bar": "missed, with an error in a change of 4.1% among films, against a bar of 3.5% and 19% for predicting no change", "least_change_taken_as_resolved": "7%"}, "dielectric constant κ": {"bar": "missed, with an error in a change of 37% (45% among films), against a bar of 15% and 90% for predicting no change", "least_change_taken_as_resolved": "57%"}, "Tauc gap": {"bar": "missed, with an error in a change of 23%, against a bar of 9% and 39% for predicting no change", "least_change_taken_as_resolved": "26%"}, "mean bond length": {"bar": "missed, with an error in a change of 2.7% among films, against a bar of 2% and 22% for predicting no change", "least_change_taken_as_resolved": "4%"}, "mean coordination number": {"bar": "missed, with an error in a change of 13% (15% among films), against a bar of 10% and 69% for predicting no change", "least_change_taken_as_resolved": "17%"}}}, "atoms_in_the_cell": {"K": 2, "O": 67, "Si": 33}, "density_g_per_cm3": 2.211, "youngs_modulus_gpa": 68.033, "mean_coordination": 4.229, "mean_bond_length_angstrom": 1.763, "formation_energy_ev_per_atom": -2.975, "static_dielectric_constant": 4.131, "refractive_index": 1.462, "tauc_gap_ev": 7.886, "bulk_modulus_gpa": 32.683, "shear_modulus_gpa": 29.501, "electronic_dielectric_constant": 2.114, "hse06_gap_between_levels_at_gamma_ev": 5.381, "failures": [], "structure_from_the_learned_potential": {"cubic_cell_side_angstrom": 11.616, "positions_angstrom": {"K": [[10.162, 8.179, 1.656], [8.113, 3.753, 1.69]], "O": [[1.809, 6.284, 9.849], [9.124, 1.6, 11.037], [2.868, 2.63, 9.256], [9.311, 1.104, 7.46], [1.851, 0.618, 10.53], [2.19, 0.73, 5.199], [3.415, 6.962, 1.969], [8.718, 3.669, 6.178], [3.792, 4.982, 8.601], [11.584, 1.237, 8.694], [10.743, 5.088, 5.161], [7.222, 8.805, 1.136], [4.473, 0.955, 10.541], [7.108, 7.901, 4.619], [2.361, 7.999, 5.01], [3.156, 9.532, 1.838], [1.102, 8.18, 2.772], [6.794, 1.153, 6.733], [7.434, 11.057, 11.348], [5.013, 9.389, 3.785], [1.503, 7.786, 0.333], [2.704, 9.569, 7.012], [11.416, 7.697, 4.999], [7.581, 8.052, 7.893], [9.543, 6.921, 6.587], [3.217, 2.581, 3.471], [4.579, 1.508, 5.475], [6.128, 3.549, 5.747], [9.049, 6.064, 8.965], [4.58, 2.194, 1.267], [7.869, 10.625, 7.98], [11.092, 0.042, 11.052], [5.031, 2.717, 7.901], [7.257, 5.639, 7.001], [5.397, 9.28, 11.045], [4.369, 4.605, 2.086], [10.889, 6.899, 10.73], [2.724, 7.039, 7.504], [2.313, 3.281, 1.031], [4.343, 7.272, 9.622], [9.219, 6.943, 3.926], [5.492, 9.45, 8.478], [4.701, 7.918, 5.972], [3.827, 0.047, 3.314], [3.137, 0.149, 8.333], [11.606, 2.632, 11.508], [0.883, 10.437, 8.907], [7.33, 1.154, 9.262], [10.205, 1.391, 1.731], [11.12, 2.773, 6.505], [7.927, 6.499, 2.029], [6.395, 9.8, 6.071], [11.459, 0.198, 6.236], [0.136, 3.393, 2.371], [9.405, 4.729, 11.361], [6.716, 1.931, 0.05], [8.216, 7.113, 11.126], [5.508, 10.758, 1.566], [0.806, 10.123, 4.502], [3.163, 9.512, 9.65], [0.75, 5.217, 0.443], [5.762, 6.488, 3.258], [7.57, 5.129, 4.353], [5.715, 6.54, 0.664], [0.184, 0.923, 3.659], [4.986, 3.51, 10.472], [9.968, 2.755, 4.089]], "Si": [[2.339, 8.12, 1.7], [9.401, 6.062, 10.566], [5.61, 2.217, 6.479], [10.167, 3.613, 5.483], [4.827, 6.161, 2.018], [3.159, 8.121, 6.395], [3.142, 6.413, 8.936], [7.678, 0.963, 10.813], [6.846, 9.444, 7.585], [3.582, 3.208, 2.02], [4.207, 3.516, 9.031], [8.361, 6.661, 7.647], [3.472, 1.228, 4.352], [7.39, 4.531, 5.831], [2.45, 10.287, 8.427], [7.836, 0.611, 7.829], [5.153, 2.173, 11.39], [10.54, 1.432, 0.13], [0.754, 0.067, 4.911], [6.402, 10.018, 0.444], [5.785, 8.708, 5.033], [0.758, 3.674, 0.885], [0.814, 6.541, 11.112], [10.879, 1.337, 7.237], [3.115, 1.088, 9.657], [4.365, 10.311, 2.631], [7.212, 7.197, 0.762], [7.496, 6.621, 3.648], [10.963, 2.114, 2.988], [0.491, 0.148, 9.783], [0.997, 8.524, 4.357], [4.642, 8.859, 9.707], [10.197, 6.647, 5.147]]}}, "structure_relaxed_by_dft": {"cubic_cell_side_angstrom": 11.597, "positions_angstrom": {"K": [[10.148, 8.153, 1.647], [8.12, 3.753, 1.683]], "O": [[1.831, 6.261, 9.84], [9.117, 1.598, 10.992], [2.865, 2.618, 9.262], [9.306, 1.119, 7.479], [1.861, 0.59, 10.532], [2.174, 0.739, 5.204], [3.404, 6.956, 1.954], [8.697, 3.683, 6.179], [3.805, 4.966, 8.582], [11.595, 1.248, 8.69], [10.729, 5.076, 5.13], [7.208, 8.787, 1.14], [4.482, 0.94, 10.534], [7.102, 7.906, 4.597], [2.36, 7.97, 4.994], [3.144, 9.529, 1.82], [1.098, 8.167, 2.766], [6.801, 1.158, 6.711], [7.431, 11.038, 11.33], [4.994, 9.38, 3.77], [1.492, 7.787, 0.322], [2.705, 9.55, 6.99], [11.394, 7.686, 5.001], [7.562, 8.045, 7.88], [9.504, 6.883, 6.566], [3.207, 2.59, 3.484], [4.576, 1.486, 5.471], [6.102, 3.542, 5.736], [9.015, 6.036, 8.948], [4.569, 2.185, 1.28], [7.866, 10.614, 7.966], [11.076, 0.036, 11.04], [5.025, 2.691, 7.899], [7.205, 5.635, 6.999], [5.387, 9.264, 11.034], [4.369, 4.6, 2.087], [10.878, 6.886, 10.682], [2.729, 7.024, 7.491], [2.307, 3.282, 1.039], [4.364, 7.254, 9.597], [9.205, 6.936, 3.906], [5.481, 9.455, 8.464], [4.704, 7.905, 5.958], [3.799, 0.055, 3.305], [3.137, 0.142, 8.324], [11.595, 2.629, 11.487], [0.878, 10.413, 8.886], [7.294, 1.155, 9.248], [10.173, 1.392, 1.72], [11.109, 2.782, 6.499], [7.913, 6.475, 2.018], [6.383, 9.799, 6.056], [11.428, 0.202, 6.233], [0.12, 3.39, 2.37], [9.413, 4.716, 11.346], [6.716, 1.924, 0.069], [8.215, 7.099, 11.105], [5.503, 10.756, 1.565], [0.807, 10.104, 4.505], [3.152, 9.48, 9.634], [0.747, 5.222, 0.45], [5.75, 6.5, 3.246], [7.549, 5.131, 4.351], [5.704, 6.527, 0.65], [0.173, 0.911, 3.647], [4.983, 3.5, 10.47], [9.935, 2.737, 4.093]], "Si": [[2.329, 8.117, 1.687], [9.394, 6.046, 10.54], [5.6, 2.204, 6.471], [10.144, 3.608, 5.478], [4.817, 6.156, 2.007], [3.16, 8.101, 6.377], [3.158, 6.395, 8.917], [7.667, 0.964, 10.792], [6.835, 9.441, 7.571], [3.575, 3.206, 2.027], [4.206, 3.501, 9.026], [8.326, 6.645, 7.636], [3.456, 1.231, 4.355], [7.358, 4.53, 5.827], [2.444, 10.263, 8.409], [7.828, 0.62, 7.821], [5.152, 2.162, 11.388], [10.525, 1.433, 0.12], [0.743, 0.067, 4.91], [6.394, 10.006, 0.447], [5.777, 8.706, 5.015], [0.752, 3.676, 0.888], [0.819, 6.533, 11.083], [10.873, 1.349, 7.241], [3.117, 1.072, 9.654], [4.348, 10.309, 2.619], [7.203, 7.182, 0.753], [7.486, 6.618, 3.635], [10.932, 2.106, 2.984], [0.498, 0.138, 9.773], [0.995, 8.507, 4.353], [4.639, 8.846, 9.69], [10.178, 6.631, 5.131]]}}, "run_times": ["melt and quench on the learned potential PET-MAD-S 1.6 (with VASP's single points, to correct its pressure), 4 runs (99 to 102 atoms): 3,650 to 4,857 s each on 4 vCPUs (Intel Xeon).", "r²SCAN+rVV10 relaxation in VASP, 6 runs (99 to 102 atoms): 294 to 1,036 s each on 16 vCPUs (AMD EPYC, Intel Xeon).", "r²SCAN response to a field in VASP, 4 runs (99 to 102 atoms): 827 to 2,275 s each on 16 vCPUs (AMD EPYC, Intel Xeon).", "r²SCAN+rVV10 force constants in VASP, 4 runs (99 to 102 atoms): 546 to 1,060 s each on 16 vCPUs (AMD EPYC, Intel Xeon).", "r²SCAN+rVV10 elastic constants in VASP, 6 runs (99 to 102 atoms): 602 to 1,216 s each on 16 vCPUs (AMD EPYC, Intel Xeon).", "HSE06 levels in VASP, 4 runs (99 to 102 atoms): 137 to 209 s each on 16 vCPUs (AMD EPYC, Intel Xeon).", "r²SCAN optical spectrum in VASP, 4 runs (99 to 102 atoms): 379 to 1,182 s each on 16 vCPUs (AMD EPYC, Intel Xeon).", "melt and quench on the learned potential PET-MAD-S 1.6, 2 runs (99 atoms): 3,939 to 9,451 s each on 4 vCPUs (AMD EPYC, Intel Xeon).", "r²SCAN response to a field in VASP (again, by damped steps, as the Born charges had missed their sum rule) (99 atoms): 2,559 s on 16 vCPUs (AMD EPYC)."]}